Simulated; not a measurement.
{"formula": "Na2Li3CuO4", "space_group": "C2/m", "property": "Bader charges", "method": {"name": "r²SCAN, with Bader's analysis of the density", "program": "our DFT code", "known_error": "In our tests on over 100 crystals, our DFT code's and VASP's mean charges of an element differed by 0.01 e in the median, and by about 0.3 e at most, in perchlorates, where our DFT code's match a calculation with all the electrons."}, "notes": ["A Bader charge is not an oxidation state: in a salt it's usually smaller, and in an alloy it also counts how the atoms share the space.", "Our own script averages the atoms' charges, and gives any maximum of the density on a bond between two like atoms of a non-metal or metalloid to those atoms.", "The remaining notes are on the crystal's structure and ground state.", "In our tests on oxides and fluorides of Cu or Ag that is beyond divalent, the gap in r²SCAN was typically 45 to 65% narrower than HSE06's, which may itself be too wide."], "values": {"mean_charges_e": {"Na": 0.85, "Li": 0.88, "Cu": 1.12, "O": -1.37}, "mean_basin_volumes_Å3": {"Na": 8.7, "Li": 3.2, "Cu": 13.9, "O": 17.1}}, "structure": {"cell": {"a": 4.805, "b": 9.488, "c": 5.108, "beta": 110.53}, "sites": [["Na", "4g", 0, 0.3146, 0], ["Li", "2a", 0, 0, 0], ["Li", "4h", 0, 0.2135, 0.5], ["Cu", "2d", 0, 0.5, 0.5], ["O", "8j", 0.2429, 0.1361, 0.2884]], "relaxed_in": "r²SCAN", "starting_structure": "a calculated one, made by putting other elements into a structure from the Materials Project or the Crystallography Open Database and relaxing it with the learned potential PET-OMat"}, "ground_state": {"method": "r²SCAN", "program": "our DFT code", "energy_above_hull_meV_per_atom": 43, "magnetic_order": "none"}, "run_times": {"this_property": ["Our DFT code, r²SCAN single point with Bader charges (10 atoms, 360 k-points): 20 s on 4 vCPUs (Intel Xeon)."]}}